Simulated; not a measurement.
{"formula": "Rb3Rh2Br9", "space_group": "P6_3/mmc", "property": "band gap", "method": {"name": "HSE06, without phonons or spin–orbit coupling, but for the values that name the coupling", "program": "dft", "known_error": "In our tests on 13 compounds of Ru, Rh or Os without moments, to which it gave under 2.3 eV, HSE06's gap was always wider than the measured one, by 0.35 eV on average."}, "notes": ["If this gap lies between the filled and the empty d levels of Rh, excitations within that shell can absorb light far below it."], "structure": {"cell": {"a": 7.25, "c": 18.469}, "sites": [["Rb", "2b", 0, 0, 0.25], ["Rb", "4f", "1/3", "2/3", 0.0687], ["Rh", "4f", "1/3", "2/3", 0.6637], ["Br", "6h", 0.5087, 0.0174, 0.25], ["Br", "12k", 0.172, 0.344, 0.589]], "relaxed_in": "r²SCAN+rVV10", "starting_structure": "a guess, made by putting other elements into another crystal's structure, and relaxing or resizing it with learned potentials"}, "values": {"band_gap_eV": 2.52, "gap_type": "direct", "valence_top_at": "M", "conduction_bottom_at": "M", "least_direct_gap_eV": 2.52, "band_gap_with_spin_orbit_eV": 2.42}, "ground_state": {"method": "r²SCAN+rVV10", "program": "dft", "energy_above_hull_meV_per_atom": 0, "band_gap_eV": 1.39, "magnetic_order": "none"}, "notes_on_the_results": {"notes": ["The gap with spin–orbit coupling is HSE06's, less the 0.10 eV that the coupling takes from the gap in r²SCAN on this structure."]}, "run_times": {"this_property": ["HSE06 single point with band energies (28 atoms, 18 k-points, bands at 2 k-points): 56 s on 32 vCPUs (Intel Xeon).", "r²SCAN single point, 2 runs (28 atoms): 42 s (32 k-points) and 68 s (50 k-points) on 4 vCPUs (Intel Xeon).", "r²SCAN single point with band energies, 2 runs (28 atoms, 32 k-points): 13 s (bands at 5 k-points) and 16 s (bands at 27 k-points) on 16 vCPUs (Intel Xeon).", "r²SCAN+SOC single point with band energies (28 atoms, 32 k-points, with a search for the band edges over many further k-points): 33 s on 16 vCPUs (Intel Xeon).", "Together these used 54 vCPU-minutes.", "Of these, the runs added for a study of the band edges with spin–orbit coupling (methods run: r²SCAN, r²SCAN+SOC) used 24 vCPU-minutes.", "A calculation may also rest on runs that weren't added for it."]}}